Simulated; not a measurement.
{"material": "amorphous SiO₂/largely crystalline HfO₂ with an oxide layer of 50% Ba and 50% Li", "family": "dipole layers between amorphous silica and largely crystalline hafnia", "design": {"dopant": "Li", "codopant": "Ba", "share": 50}, "added_cations_1e14_per_cm2": {"Ba": 3.63, "Li": 3.63}, "method": "Learned potentials made this structure. NEP89 quenched the two films, and PET-MAD relaxed them, and then, with every mass set to 25 u, melted the middle of the stack at 5000 K, held it at 3200 K for 4.5 ps, cooled it to 1400 K in 9 ps and then to 100 K, and relaxed it. r²SCAN at 500 eV (PAW, Γ point, dipole correction) then relaxed it for up to 12 steps, towards 0.12 eV/Å. Atoms tagged 0 stayed where the potentials put them, and those tagged 2 moved as one body. The undoped stacks' and crystalline oxides' values were calculated beforehand in the DFT code, with the same PAW files. A threshold shift is the vacuum step of a blank, which is the same stack with a layer of HfO₂, less this stack's.", "check_against_measurements": "This method missed its check: for six elements, differences between mean shifts were 0.32 V off, where 0.25 was allowed and predicting no change gives 0.44. That supports a large change's direction, and not its size. The other quantities are unchecked. No measured shift was compared for Ba. No measured shift was compared for Li.", "limits": "There is no silicon channel, gate metal or fixed charge, and the layer was put at the interface by hand. The potentials have no explicit long-range electrostatics. PET-MAD's energies favour large dipoles more than r²SCAN's do, so it probably exaggerates differences between layers. The slab's free faces can set its gap. The melt's height is fixed by an assumed volume for each oxide, which the added thickness mostly repeats.", "note": "This is one small glass. Its step scatters from glass to glass by 0.6 to 1.2 V, depending on the layer, so only the mean of many is a prediction. A state's shares are as the DFT code divides it among the atoms, and another division would give other shares.", "zero_of_the_shifts": "The blank only adds HfO₂ to HfO₂, which should shift nothing, yet its vacuum step lies 0.26 ± 0.05 V from that of the stack with no layer, for an unknown cause. So the zero of these shifts is unsure by about that much, and those from the blank were mostly more negative than the measured ones.", "threshold_shift_of_all_cells_V": {"mean": -1.158, "standard_error": 0.077, "cells": 126, "mean_from_the_stack_with_no_layer": -0.893}, "r2SCAN": {"vacuum_step_hafnia_less_silica_eV": 0.097, "slab_gap_eV": 3.864, "highest_filled_state_shares": {"O": 0.92, "Si": 0.0, "Hf": 0.04, "Ba": 0.04, "Li": 0.0}, "lowest_empty_state_shares": {"O": 0.69, "Si": 0.27, "Hf": 0.01, "Ba": 0.01, "Li": 0.02}, "threshold_shift_V": -1.641, "largest_force_left_eV_per_angstrom": 0.097, "dopants": {"Ba": {"effective_coordination_number": 5.64, "oxygen_bond_angstrom": 2.712, "share_of_its_oxygens_on_Si": 0.57, "share_of_its_oxygens_on_Hf": 0.52}, "Li": {"effective_coordination_number": 2.71, "oxygen_bond_angstrom": 1.904, "share_of_its_oxygens_on_Si": 0.92, "share_of_its_oxygens_on_Hf": 0.17}}, "Si_O_Si_bridges": 43, "oxygens_on_one_Si": 10, "O_O_bonds": 0}, "structure_from_the_learned_potentials": {"cell_angstrom": [10.5, 10.5, 29.0], "elements": "O Si Si Si O O O Si O O O O O O O Si O O Si Si O O Si O O Si O O Si O Si O Si O Si O O O Si O O O O O Si Si O O O Si O O O O Si O O Si O O O O O Si O Si O Si Si Si O O O O O Hf O Hf O O Hf Hf Hf Hf Hf O O O Hf O O O O Hf O Hf O O O O O O O O O O O O O Hf O Hf Hf O Hf Hf O O O O Hf Hf O O O Hf O O Hf O Hf Hf Hf O O O Hf O O O O Hf O O Ba Ba O Ba O Ba Li O Li Li O O Li O", "tags": "11101010011010101100010010001110100001111110111101101010100001010011101011112111111121212122222122121222122212212221111121112221112222112212212111111111111111", "positions_angstrom": [[0.961, 9.735, 12.803], [5.878, 10.102, 10.098], [3.335, 6.889, 11.156], [6.634, 8.382, 7.731], [4.876, 1.057, 15.903], [3.826, 2.789, 9.046], [6.12, 9.336, 11.498], [9.465, 2.589, 8.498], [0.504, 2.255, 8.035], [8.79, 10.111, 12.25], [2.033, 7.39, 10.193], [0.215, 10.23, 7.992], [4.268, 0.002, 9.928], [9.564, 5.928, 6.311], [6.286, 1.168, 9.793], [0.152, 10.073, 6.357], [1.261, 3.432, 11.129], [4.625, 2.136, 11.452], [8.408, 1.641, 6.062], [4.251, 2.934, 7.506], [5.741, 6.997, 7.733], [5.295, 2.481, 13.813], [5.97, 5.375, 7.654], [7.142, 5.053, 6.59], [8.397, 7.244, 15.993], [5.689, 0.572, 6.324], [8.088, 7.968, 7.188], [10.138, 7.206, 8.622], [0.238, 2.203, 11.018], [4.696, 6.273, 10.476], [6.16, 5.456, 10.613], [8.391, 1.663, 7.697], [4.67, 1.641, 9.925], [6.766, 9.087, 9.173], [2.854, 0.858, 6.37], [1.548, 0.157, 5.697], [4.211, 0.313, 5.654], [1.133, 1.002, 10.258], [0.376, 7.13, 10.16], [9.107, 5.662, 14.116], [6.074, 4.235, 11.754], [8.584, 1.096, 14.479], [2.705, 5.634, 11.964], [4.683, 4.481, 7.207], [10.068, 9.068, 12.508], [5.231, 8.771, 12.784], [9.612, 8.217, 13.841], [9.421, 2.429, 10.09], [3.076, 2.492, 6.444], [5.901, 2.72, 12.311], [0.199, 5.765, 11.102], [6.43, 4.784, 9.089], [10.01, 8.21, 11.07], [9.149, 4.119, 8.102], [9.664, 6.922, 14.946], [2.651, 0.53, 7.98], [3.84, 8.142, 12.116], [9.586, 7.378, 7.088], [9.504, 0.503, 5.663], [8.792, 3.213, 5.663], [6.974, 1.133, 5.473], [1.082, 4.436, 13.542], [6.045, 9.573, 6.818], [4.483, 1.087, 14.332], [5.433, 1.809, 7.36], [8.686, 4.574, 6.608], [10.056, 1.878, 12.453], [8.632, 1.124, 12.89], [1.28, 4.822, 12.028], [1.196, 0.878, 8.614], [7.331, 1.926, 12.271], [10.424, 8.464, 6.191], [8.294, 2.746, 19.928], [6.765, 0.108, 17.778], [1.319, 2.806, 19.749], [8.451, 6.906, 18.035], [10.074, 1.339, 21.712], [3.034, 4.152, 19.329], [5.165, 5.958, 16.14], [1.272, 5.298, 19.556], [4.8, 1.369, 17.957], [10.007, 4.197, 19.347], [10.126, 9.456, 19.444], [6.526, 9.244, 19.383], [6.574, 5.118, 23.1], [10.036, 5.55, 17.775], [4.825, 9.07, 23.465], [4.921, 5.207, 19.166], [4.825, 7.702, 21.994], [2.988, 8.043, 17.709], [3.069, 3.868, 21.514], [6.573, 6.586, 21.706], [10.077, 3.867, 21.517], [10.073, 5.116, 23.103], [3.072, 1.338, 21.709], [8.316, 1.403, 18.372], [4.821, 3.821, 23.465], [1.326, 9.067, 23.466], [6.524, 7.788, 17.886], [10.073, 6.586, 21.71], [8.324, 10.496, 19.783], [1.326, 3.82, 23.477], [1.323, 1.009, 23.527], [8.323, 1.013, 23.526], [2.961, 0.266, 17.772], [8.32, 6.265, 23.524], [6.581, 3.865, 21.517], [4.825, 1.011, 23.519], [3.242, 2.811, 17.849], [4.824, 2.452, 21.993], [6.581, 9.115, 21.511], [1.31, 1.563, 18.053], [1.323, 7.701, 21.992], [1.322, 6.263, 23.524], [8.324, 7.704, 21.992], [1.23, 6.744, 18.013], [4.771, 7.984, 19.816], [8.029, 5.226, 19.172], [6.597, 2.659, 17.891], [0.597, 6.954, 15.736], [10.074, 10.364, 23.097], [3.042, 9.355, 19.336], [1.329, 0.02, 19.64], [4.8, 2.693, 19.868], [3.075, 6.587, 21.71], [6.576, 10.367, 23.096], [10.076, 9.116, 21.51], [8.318, 7.964, 19.824], [6.48, 3.929, 19.44], [4.839, 10.476, 19.446], [1.323, 2.454, 22.001], [8.326, 2.456, 21.999], [3.073, 10.363, 23.096], [8.329, 3.821, 23.476], [9.855, 2.831, 17.917], [1.358, 7.957, 19.791], [3.072, 5.116, 23.101], [6.577, 1.338, 21.706], [10.017, 0.328, 17.822], [4.825, 6.264, 23.527], [8.327, 9.07, 23.467], [4.623, 6.71, 17.801], [3.073, 9.115, 21.509], [10.094, 8.13, 17.943], [9.846, 3.389, 15.181], [3.122, 4.037, 15.358], [1.26, 1.978, 16.148], [7.204, 9.56, 15.413], [6.063, 7.818, 13.712], [1.446, 9.947, 15.372], [8.717, 5.886, 12.289], [2.847, 5.474, 17.646], [7.729, 8.173, 10.872], [6.493, 6.442, 14.915], [5.05, 10.185, 13.637], [2.951, 1.146, 13.948], [2.322, 0.341, 12.346], [7.36, 6.395, 11.046]]}, "structure_after_r2SCAN": {"cell_angstrom": [10.5, 10.5, 29.0], "elements": "O Si Si Si O O O Si O O O O O O O Si O O Si Si O O Si O O Si O O Si O Si O Si O Si O O O Si O O O O O Si Si O O O Si O O O O Si O O Si O O O O O Si O Si O Si Si Si O O O O O Hf O Hf O O Hf Hf Hf Hf Hf O O O Hf O O O O Hf O Hf O O O O O O O O O O O O O Hf O Hf Hf O Hf Hf O O O O Hf Hf O O O Hf O O Hf O Hf Hf Hf O O O Hf O O O O Hf O O Ba Ba O Ba O Ba Li O Li Li O O Li O", "tags": "11101010011010101100010010001110100001111110111101101010100001010011101011112111111121212122222122121222122212212221111121112221112222112212212111111111111111", "positions_angstrom": [[0.835, 9.707, 12.638], [5.871, 10.122, 10.073], [3.246, 6.934, 11.072], [6.634, 8.382, 7.731], [4.142, 1.284, 15.656], [3.826, 2.789, 9.046], [6.055, 9.394, 11.493], [9.465, 2.589, 8.498], [0.504, 2.255, 8.035], [8.721, 10.265, 11.96], [1.953, 7.428, 10.119], [0.215, 10.23, 7.992], [4.26, 0.034, 9.909], [9.564, 5.928, 6.311], [6.296, 1.171, 9.742], [0.152, 10.073, 6.357], [1.238, 3.487, 11.065], [4.654, 2.233, 11.378], [8.408, 1.641, 6.062], [4.251, 2.934, 7.506], [5.741, 6.997, 7.733], [5.233, 2.552, 13.731], [5.97, 5.375, 7.654], [7.142, 5.053, 6.59], [7.88, 7.233, 15.643], [5.689, 0.572, 6.324], [8.088, 7.968, 7.188], [10.138, 7.206, 8.622], [0.246, 2.232, 11.021], [4.608, 6.32, 10.389], [6.086, 5.541, 10.565], [8.391, 1.663, 7.697], [4.69, 1.658, 9.901], [6.766, 9.087, 9.173], [2.854, 0.858, 6.37], [1.548, 0.157, 5.697], [4.211, 0.313, 5.654], [1.149, 1.02, 10.257], [0.315, 7.164, 10.133], [8.917, 5.783, 13.772], [5.986, 4.395, 11.758], [8.369, 1.101, 14.294], [2.624, 5.695, 11.91], [4.683, 4.481, 7.207], [9.897, 9.152, 12.364], [5.027, 8.888, 12.703], [9.251, 8.399, 13.666], [9.427, 2.413, 10.078], [3.076, 2.492, 6.444], [5.869, 2.858, 12.262], [0.127, 5.79, 11.027], [6.43, 4.784, 9.089], [9.872, 8.21, 10.988], [9.149, 4.119, 8.102], [9.246, 7.043, 14.688], [2.651, 0.53, 7.98], [3.695, 8.25, 11.955], [9.586, 7.378, 7.088], [9.504, 0.503, 5.663], [8.792, 3.213, 5.663], [6.974, 1.133, 5.473], [0.908, 4.535, 13.458], [6.045, 9.573, 6.818], [4.164, 1.272, 14.045], [5.433, 1.809, 7.36], [8.686, 4.574, 6.608], [10.019, 1.947, 12.436], [8.547, 1.212, 12.731], [1.201, 4.876, 11.961], [1.196, 0.878, 8.614], [7.322, 2.137, 12.13], [10.424, 8.464, 6.191], [7.611, 2.924, 19.59], [6.057, 0.304, 17.475], [0.619, 2.981, 19.444], [7.79, 7.036, 17.724], [9.369, 1.516, 21.379], [2.343, 4.337, 19.024], [4.625, 6.033, 15.948], [0.598, 5.468, 19.229], [4.126, 1.546, 17.734], [9.349, 4.357, 19.029], [9.416, 9.613, 19.113], [5.855, 9.419, 19.056], [5.869, 5.295, 22.767], [9.382, 5.698, 17.458], [4.12, 9.247, 23.132], [4.243, 5.387, 18.896], [4.12, 7.879, 21.661], [2.348, 8.242, 17.368], [2.365, 4.044, 21.181], [5.869, 6.763, 21.373], [9.372, 4.044, 21.184], [9.368, 5.293, 22.77], [2.367, 1.515, 21.376], [7.622, 1.583, 18.062], [4.116, 3.998, 23.132], [0.622, 9.244, 23.133], [5.9, 7.984, 17.524], [9.368, 6.763, 21.377], [7.612, 10.673, 19.469], [0.621, 3.997, 23.144], [0.618, 1.186, 23.194], [7.619, 1.19, 23.193], [2.322, 0.44, 17.531], [7.615, 6.442, 23.191], [5.876, 4.042, 21.184], [4.12, 1.188, 23.186], [2.538, 2.984, 17.569], [4.12, 2.629, 21.66], [5.876, 9.292, 21.178], [0.606, 1.7, 17.77], [0.618, 7.878, 21.659], [0.618, 6.44, 23.191], [7.62, 7.88, 21.659], [0.577, 6.918, 17.662], [4.096, 8.134, 19.462], [7.361, 5.388, 18.856], [5.909, 2.859, 17.564], [0.126, 7.117, 15.556], [9.369, 10.54, 22.764], [2.362, 9.514, 19.031], [0.62, 0.185, 19.299], [4.13, 2.855, 19.536], [2.371, 6.764, 21.377], [5.871, 10.544, 22.763], [9.371, 9.293, 21.177], [7.632, 8.127, 19.498], [5.803, 4.118, 19.12], [4.171, 10.634, 19.189], [0.618, 2.631, 21.668], [7.621, 2.633, 21.666], [2.368, 10.54, 22.763], [7.624, 3.998, 23.143], [9.222, 2.983, 17.589], [0.671, 8.138, 19.449], [2.368, 5.292, 22.768], [5.873, 1.514, 21.374], [9.282, 0.481, 17.515], [4.121, 6.44, 23.194], [7.622, 9.247, 23.134], [3.97, 6.89, 17.536], [2.368, 9.292, 21.176], [9.384, 8.29, 17.613], [9.46, 3.53, 14.955], [2.851, 4.151, 15.167], [0.704, 1.964, 15.841], [6.97, 9.687, 15.271], [5.769, 7.929, 13.679], [1.395, 10.117, 15.138], [8.695, 5.904, 11.977], [2.221, 5.666, 17.353], [7.673, 8.258, 10.886], [6.047, 6.581, 14.865], [4.776, 10.31, 13.507], [2.727, 1.388, 13.398], [2.199, 0.237, 11.987], [7.278, 6.512, 10.905]]}, "run_times": ["melt and quench of 2 cells with the learned potential PET-MAD, 64 runs (158 atoms): 1,966 to 4,964 s each on 4 vCPUs (AMD EPYC, Intel Xeon).", "r²SCAN relaxation, 126 runs (158 atoms): 101 to 1,729 s each on 16 vCPUs (AMD EPYC, Intel Xeon).", "HSE06 single point, 4 runs (158 atoms): 410 to 620 s each on 16 vCPUs (AMD EPYC)."]}